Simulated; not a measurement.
{"subject": "A step of wet etching: the Si–Si bond of Si(OH)₃–SiH₃, attacked in water by water, with 2 further water molecules", "context": "The cluster is a free molecule that stands for one site of silicon, with no lattice to hold it. The etchant is met in rinses and every aqueous bath. Clusters and etchants are crossed systematically, so this needn't be a workable etch, and one step's rate isn't a film's etch rate.", "cluster_smiles": "O[Si:1](O)(O)[SiH3:2]", "etchant_smiles": "[OH2:3]", "numbered_atoms": "1 is the centre, 2 leaves it, and 3 or an atom like it attacks. Protons on N, O, S and halogens are free to move, so the names are of the starting forms.", "total_charge": 0, "method": {"search": "A learned potential (OrbMol-v2), with a correction for the solvent that we fitted to DFT, searched at random for the complexes, intermediates and saddles, with protons passing directly or by way of the other molecules. It kept only paths on which the named etchant breaks the named bond, though a water may bind the centre too, and which leave the cluster's other bonds whole. So an attack by another of the molecules, on another bond or on a capping group may be faster. Most of that search ran on a quicker network that we taught to copy the potential, which then refined the lowest. All structures are closed shells, so no path by way of radicals, or of the solid's own electrons and holes, was searched.", "structures_and_vibrations": "B3LYP-D4 in PySCF, in a C-PCM continuum of water with SMD's radii (but at least 2 Å for metals), then converged the lowest candidates, followed each saddle downhill to both its ends by relaxations in short steps, and gave the vibrations, by differences of its forces. Its basis is def2-SVP on H to F, and def2-TZVP on heavier atoms without the main groups' f functions, with diffuse functions on N, chalcogens and halogens. Every structure, vibration and energy here is from DFT or beyond. ", "energies": "Final energies are single points by PySCF, in the def2-TZVPD basis with density fitting, in SMD's continuum of water at 25 °C, with SMD18's radii for Br and I and at least 2 Å for each metal. Elements past Kr have def2's scalar-relativistic core potentials, and there is no other relativity, no spin–orbit coupling and no counterpoise correction. The second continuum is C-PCM, with 1.2 times the van der Waals radii (1.32 Å for H, and at least 2.4 Å for metals) and no surface tensions. The values in a vacuum are on the same structures. There most ions with two or more negative charges don't bind their last electrons, which only the basis holds in. CCSD(T) is a composite estimate of its basis limit in a vacuum, with ωB97M-V's solvation energy added: Hartree–Fock in quadruple zeta, MP2's correlation extrapolated from triple and quadruple zeta (both by PySCF), and Psi4's DLPNO-CCSD(T) less its local MP2 in triple zeta, with its normal cut-offs, but for a tight one on pairs and looser ones on triples. The bases are jun-cc-pV(n+d)Z for H, B to F and Al to Cl, cc-pwCVnZ for the d block, and aug-cc-pwCVnZ less its highest diffuse shell for the heavier p block, with core potentials from Cu on. The d block's outer cores and the heavier p block's d shells are correlated, and other cores are frozen. On 14 small reactions of ours, the local approximation was 0.014 eV (0.6% of their mean size) from canonical CCSD(T) on average, and at most 0.04 eV (3%), and bound every complex a little too weakly.", "charges_and_bond_orders": "Charges, Wiberg's bond orders (both in intrinsic atomic orbitals) and frontier levels are ωB97M-V's in SMD. Atoms are numbered by their lines in that point's own structure, and angles are in degrees.", "free_energies": "A free energy adds to each method's energy the zero-point and thermal terms of a rigid rotor and harmonic oscillator, with Grimme's free-rotor entropy for soft modes, at 1 mol/L. Each state is the lowest arrangement that was found for it, with no symmetry number or entropy of conformers, so values are for one bond. Changes of conformer and of hydrogen bonds, the moves of protons away from an intermediate's centre or within the reactants' and products' complexes, and a metal's uptake of water are all taken to be fast.", "barriers_and_rates": "The barrier is the largest rise in free energy along the path, from the separate reactants, their complex, or any intermediate that is reached before that rise's top. B3LYP-D4, with estimated thermal terms, judges which minima off the path are so reached. But where such a minimum seemed deep enough to raise the barrier, and its way in lay within about 30 kJ/mol of that top, ωB97M-V at 25 °C settles it for all methods. Every method's barrier is along the path that is lowest by ωB97M-V, which needn't be its own lowest. Rates are Eyring's, with no tunnelling or recrossing. The continuum is that of pure water at 25 °C at every temperature, which is a rough stand-in for a hot or concentrated bath, and its own entropy is counted in the energy. Bringing molecules together costs a gas's entropy here, so a barrier from the separate reactants probably grows too fast with temperature, by roughly 15 kJ/mol in 100 K, and these rates give no reliable activation energy."}, "known_errors": "These calculations missed their check against measurements, in every method. On 31 measured rates of molecules in water, ωB97M-V's barriers are 13 kJ/mol (17%) off on average, which is over a hundredfold in rate. It orders 49 of 53 clearly different pairs of molecules' rates rightly, but its differences are about as far off as the measured ones are large. Against 19 etch rates of Si, Ge and their compounds, each taken as one site's barrier, it's 27 kJ/mol (30%) off, and orders only 16 of 21 clear pairs rightly, so it doesn't predict selectivities. Its 22 activation energies are 30 kJ/mol (51%) too low on average. No molecule tested an oxidation, fluoride's attack on Si, or any bond of Si or Ge but Si–O, and nothing tested HfO₂, ZrO₂, a low-k film or any III–V compound but AlN. For Si–Si and Si–H bonds, ωB97M-V's barriers are 4 kJ/mol (5%) off on average against five etch rates of silicon, in baths with no oxidant. In our own tests, three new searches in place of the one, with an earlier and less thorough way of following them up, moved 102 barriers by 4 kJ/mol (6%) on average, 13 of them by over 10, and by at most 26. Converging and vibrating the structures again in a triple-zeta basis on every atom moved 21 smaller cases' barriers by 1.2 kJ/mol (1.4%) on average, and by at most 4. The forces leave out the grid's response. Adding it, on a finer grid, moved 34 structures' free energies by 0.3 kJ/mol on average (0.4% of a typical barrier), and by at most 3.", "separate_reactants": {"about": "The zero of every level is the cluster alone at 1 mol/L, and the etchant together with its waters at 18.4 mol/L, which is pure water's 55.3 shared among such clusters, each in the continuum.", "cluster": {"centre": "Si2", "centre's_charge": 1.56, "centre's_neighbours": [{"atoms": "Si2–Si5", "group": "SiH₃, which leaves", "length_ang": 2.341, "bond_order": 0.9, "charge": 0.3}, {"atoms": "Si2–O1", "group": "OH", "length_ang": 1.649, "bond_order": 0.74, "charge": -0.91, "hydrogen_bonds_accepted": 0, "angle_from_the_leaving_atom": 114}, {"atoms": "Si2–O3", "group": "OH", "length_ang": 1.648, "bond_order": 0.76, "charge": -0.91, "hydrogen_bonds_accepted": 0, "angle_from_the_leaving_atom": 105}, {"atoms": "Si2–O4", "group": "OH", "length_ang": 1.649, "bond_order": 0.74, "charge": -0.91, "hydrogen_bonds_accepted": 0, "angle_from_the_leaving_atom": 114}], "highest_filled_eV": -10.131, "lowest_empty_eV": 0.69}, "etchant_with_its_waters": {"molecules": "3 H₂O", "highest_filled_eV": -11.383}}, "mechanism": "associative: the centre takes a new group, and the bond breaks afterwards", "lowest_path_found": [{"point": "the reactants' complex", "molecules": "Si₂H₆O₃ + 3 H₂O", "free_energy_at_25_C_kJ_per_mol": {"ωB97M-V": 15.3, "PBE0-D3(BJ)": 10.3, "r²SCAN-D4": 8.8, "LC-ωPBE-D3(BJ)": 18.1, "CCSD(T)": 17.3, "ωB97M-V in C-PCM": 11.3}, "energy_without_thermal_terms_by_ωB97M-V_kJ_per_mol": -43.0, "centre": "Si2", "centre's_charge": 1.52, "centre's_neighbours": [{"atoms": "Si2–Si5", "group": "SiH₃, which leaves", "length_ang": 2.339, "bond_order": 0.92, "charge": 0.33}, {"atoms": "Si2–O1", "group": "OH", "length_ang": 1.639, "bond_order": 0.79, "charge": -0.93, "hydrogen_bonds_accepted": 0, "angle_from_the_leaving_atom": 109}, {"atoms": "Si2–O3", "group": "OH", "length_ang": 1.671, "bond_order": 0.68, "charge": -0.89, "hydrogen_bonds_accepted": 1, "angle_from_the_leaving_atom": 112}, {"atoms": "Si2–O4", "group": "OH", "length_ang": 1.64, "bond_order": 0.79, "charge": -0.94, "hydrogen_bonds_accepted": 0, "angle_from_the_leaving_atom": 108}]}, {"point": "saddle 1", "what": "Between the two ends of its descents, Si2–O6 forms, H16 moves from O6 to O8 and H20 moves from O8 to O7.", "unstable_mode_per_cm": "378i", "that_mode_mostly_changes": ["O8–H20", "O7–H20"], "free_energy_at_25_C_kJ_per_mol": {"ωB97M-V": 95.1, "PBE0-D3(BJ)": 87.3, "r²SCAN-D4": 78.2, "LC-ωPBE-D3(BJ)": 95.0, "CCSD(T)": 107.9, "ωB97M-V in C-PCM": 102.0}, "energy_without_thermal_terms_by_ωB97M-V_kJ_per_mol": 34.6, "note": "By ωB97M-V, with the thermal terms, it lies under a neighbouring minimum, and so is no barrier from that side.", "centre": "Si2", "centre's_charge": 1.54, "centre's_neighbours": [{"atoms": "Si2–Si5", "group": "SiH₃, which leaves", "length_ang": 2.368, "bond_order": 0.85, "charge": 0.23}, {"atoms": "Si2–O1", "group": "OH", "length_ang": 1.693, "bond_order": 0.69, "charge": -0.93, "hydrogen_bonds_accepted": 0, "angle_from_the_leaving_atom": 125}, {"atoms": "Si2–O3", "group": "OH", "length_ang": 1.781, "bond_order": 0.56, "charge": -0.97, "hydrogen_bonds_accepted": 0, "angle_from_the_leaving_atom": 92}, {"atoms": "Si2–O4", "group": "OH", "length_ang": 1.728, "bond_order": 0.61, "charge": -0.86, "hydrogen_bonds_accepted": 1, "angle_from_the_leaving_atom": 119}, {"atoms": "Si2–O6", "group": "OH", "length_ang": 1.798, "bond_order": 0.52, "charge": -0.88, "hydrogen_bonds_accepted": 1, "angle_from_the_leaving_atom": 88}], "other_changing_bonds": [{"atoms": "O6–H16", "length_ang": 1.533, "bond_order": 0.19}, {"atoms": "O7–H20", "length_ang": 1.147, "bond_order": 0.48}, {"atoms": "O8–H16", "length_ang": 1.03, "bond_order": 0.65}, {"atoms": "O8–H20", "length_ang": 1.282, "bond_order": 0.35}]}, {"point": "intermediate 1", "what": "an adduct", "molecules": "Si₂H₇O₄⁻ + H₃O⁺ + H₂O", "free_energy_at_25_C_kJ_per_mol": {"ωB97M-V": 95.9, "PBE0-D3(BJ)": 89.4, "r²SCAN-D4": 81.1, "LC-ωPBE-D3(BJ)": 96.7, "CCSD(T)": 107.8, "ωB97M-V in C-PCM": 102.8}, "energy_without_thermal_terms_by_ωB97M-V_kJ_per_mol": 33.4, "centre": "Si2", "centre's_charge": 1.54, "centre's_neighbours": [{"atoms": "Si2–Si5", "group": "SiH₃, which leaves", "length_ang": 2.368, "bond_order": 0.85, "charge": 0.23}, {"atoms": "Si2–O1", "group": "OH", "length_ang": 1.693, "bond_order": 0.69, "charge": -0.93, "hydrogen_bonds_accepted": 0, "angle_from_the_leaving_atom": 125}, {"atoms": "Si2–O3", "group": "OH", "length_ang": 1.786, "bond_order": 0.53, "charge": -0.89, "hydrogen_bonds_accepted": 1, "angle_from_the_leaving_atom": 88}, {"atoms": "Si2–O4", "group": "OH", "length_ang": 1.78, "bond_order": 0.56, "charge": -0.97, "hydrogen_bonds_accepted": 0, "angle_from_the_leaving_atom": 93}, {"atoms": "Si2–O8", "group": "OH", "length_ang": 1.736, "bond_order": 0.59, "charge": -0.83, "hydrogen_bonds_accepted": 1, "angle_from_the_leaving_atom": 119}]}, {"point": "saddle 2", "what": "Between the two ends of its descents, H20 moves from O6 to O8.", "unstable_mode_per_cm": "443i", "that_mode_mostly_changes": ["O8–H20", "O6–H20"], "free_energy_at_25_C_kJ_per_mol": {"ωB97M-V": 91.2, "PBE0-D3(BJ)": 85.0, "r²SCAN-D4": 76.8, "LC-ωPBE-D3(BJ)": 91.6, "CCSD(T)": 102.9, "ωB97M-V in C-PCM": 95.7}, "energy_without_thermal_terms_by_ωB97M-V_kJ_per_mol": 33.4, "note": "By ωB97M-V, with the thermal terms, it lies under a neighbouring minimum, and so is no barrier from that side.", "centre": "Si2", "centre's_charge": 1.54, "centre's_neighbours": [{"atoms": "Si2–Si5", "group": "SiH₃, which leaves", "length_ang": 2.367, "bond_order": 0.85, "charge": 0.24}, {"atoms": "Si2–O1", "group": "OH", "length_ang": 1.689, "bond_order": 0.7, "charge": -0.92, "hydrogen_bonds_accepted": 0, "angle_from_the_leaving_atom": 126}, {"atoms": "Si2–O3", "group": "OH", "length_ang": 1.773, "bond_order": 0.55, "charge": -0.9, "hydrogen_bonds_accepted": 1, "angle_from_the_leaving_atom": 88}, {"atoms": "Si2–O4", "group": "OH", "length_ang": 1.771, "bond_order": 0.57, "charge": -0.96, "hydrogen_bonds_accepted": 0, "angle_from_the_leaving_atom": 94}, {"atoms": "Si2–O8", "group": "OH", "length_ang": 1.761, "bond_order": 0.55, "charge": -0.78, "hydrogen_bonds_accepted": 1, "angle_from_the_leaving_atom": 119}], "other_changing_bonds": [{"atoms": "O6–H20", "length_ang": 1.176, "bond_order": 0.45}, {"atoms": "O8–H20", "length_ang": 1.24, "bond_order": 0.38}]}, {"point": "intermediate 2", "what": "an adduct", "molecules": "Si₂H₈O₄ + 2 H₂O", "free_energy_at_25_C_kJ_per_mol": {"ωB97M-V": 67.9, "PBE0-D3(BJ)": 67.4, "r²SCAN-D4": 61.6, "LC-ωPBE-D3(BJ)": 73.1, "CCSD(T)": 74.3, "ωB97M-V in C-PCM": 67.3}, "energy_without_thermal_terms_by_ωB97M-V_kJ_per_mol": 6.4, "centre": "Si2", "centre's_charge": 1.56, "centre's_neighbours": [{"atoms": "Si2–Si5", "group": "SiH₃, which leaves", "length_ang": 2.425, "bond_order": 0.82, "charge": 0.18}, {"atoms": "Si2–O1", "group": "OH₂", "length_ang": 2.012, "bond_order": 0.31, "charge": -0.7, "hydrogen_bonds_accepted": 0, "angle_from_the_leaving_atom": 178}, {"atoms": "Si2–O3", "group": "OH", "length_ang": 1.692, "bond_order": 0.67, "charge": -0.88, "hydrogen_bonds_accepted": 1, "angle_from_the_leaving_atom": 98}, {"atoms": "Si2–O4", "group": "OH", "length_ang": 1.676, "bond_order": 0.71, "charge": -0.91, "hydrogen_bonds_accepted": 0, "angle_from_the_leaving_atom": 98}, {"atoms": "Si2–O8", "group": "OH", "length_ang": 1.675, "bond_order": 0.71, "charge": -0.91, "hydrogen_bonds_accepted": 0, "angle_from_the_leaving_atom": 98}]}, {"point": "saddle 3", "what": "Between the two ends of its descents, Si2–Si5 breaks.", "unstable_mode_per_cm": "93i", "that_mode_mostly_changes": ["Si2–Si5"], "free_energy_at_25_C_kJ_per_mol": {"ωB97M-V": 94.7, "PBE0-D3(BJ)": 94.1, "r²SCAN-D4": 88.0, "LC-ωPBE-D3(BJ)": 111.1, "CCSD(T)": 110.3, "ωB97M-V in C-PCM": 99.9}, "energy_without_thermal_terms_by_ωB97M-V_kJ_per_mol": 59.7, "centre": "Si2", "centre's_charge": 1.92, "centre's_neighbours": [{"atoms": "Si2–Si5", "group": "SiH₃, which leaves", "length_ang": 3.443, "bond_order": 0.13, "charge": -0.31}, {"atoms": "Si2–O1", "group": "OH", "length_ang": 1.633, "bond_order": 0.76, "charge": -0.91, "hydrogen_bonds_accepted": 0, "angle_from_the_leaving_atom": 81}, {"atoms": "Si2–O3", "group": "OH", "length_ang": 1.634, "bond_order": 0.76, "charge": -0.92, "hydrogen_bonds_accepted": 0, "angle_from_the_leaving_atom": 75}, {"atoms": "Si2–O4", "group": "OH", "length_ang": 1.632, "bond_order": 0.76, "charge": -0.91, "hydrogen_bonds_accepted": 0, "angle_from_the_leaving_atom": 80}, {"atoms": "Si2–O8", "group": "OH₂", "length_ang": 1.689, "bond_order": 0.59, "charge": -0.75, "hydrogen_bonds_accepted": 0, "angle_from_the_leaving_atom": 179}], "other_imaginary_modes_counted_as_real_per_cm": ["15i"]}, {"point": "intermediate 3", "what": "an intermediate with the bond broken and a new group on the centre", "molecules": "SiH₅O₄⁺ + SiH₃⁻ + 2 H₂O", "free_energy_at_25_C_kJ_per_mol": {"ωB97M-V": 86.8, "PBE0-D3(BJ)": 81.7, "r²SCAN-D4": 72.8, "LC-ωPBE-D3(BJ)": 101.5, "CCSD(T)": 102.5, "ωB97M-V in C-PCM": 93.1}, "energy_without_thermal_terms_by_ωB97M-V_kJ_per_mol": 50.8, "centre": "Si2", "centre's_charge": 1.97, "centre's_neighbours": [{"atoms": "Si2–Si5", "group": "SiH₃, which leaves", "length_ang": 4.155, "bond_order": 0, "charge": -0.23}, {"atoms": "Si2–O1", "group": "OH", "length_ang": 1.608, "bond_order": 0.82, "charge": -0.95, "hydrogen_bonds_accepted": 0, "angle_from_the_leaving_atom": 44}, {"atoms": "Si2–O3", "group": "OH", "length_ang": 1.631, "bond_order": 0.76, "charge": -0.91, "hydrogen_bonds_accepted": 0, "angle_from_the_leaving_atom": 91}, {"atoms": "Si2–O4", "group": "OH", "length_ang": 1.625, "bond_order": 0.78, "charge": -0.91, "hydrogen_bonds_accepted": 0, "angle_from_the_leaving_atom": 157}, {"atoms": "Si2–O6", "group": "OH₂", "length_ang": 1.684, "bond_order": 0.6, "charge": -0.77, "hydrogen_bonds_accepted": 0, "angle_from_the_leaving_atom": 82}], "imaginary_modes_counted_as_real_per_cm": ["158i"]}, {"point": "saddle 4", "what": "Between the two ends of its descents, H15 moves from O4 to Si5.", "unstable_mode_per_cm": "849i", "that_mode_mostly_changes": ["Si5–H15", "O4–H15"], "free_energy_at_25_C_kJ_per_mol": {"ωB97M-V": 85.3, "PBE0-D3(BJ)": 78.6, "r²SCAN-D4": 66.5, "LC-ωPBE-D3(BJ)": 97.4, "CCSD(T)": 100.7, "ωB97M-V in C-PCM": 92.1}, "energy_without_thermal_terms_by_ωB97M-V_kJ_per_mol": 58.0, "note": "By ωB97M-V, with the thermal terms, it lies under a neighbouring minimum, and so is no barrier from that side.", "centre": "Si2", "centre's_charge": 1.95, "centre's_neighbours": [{"atoms": "Si2–Si5", "group": "SiH₃, which leaves", "length_ang": 4.12, "bond_order": 0, "charge": -0.07}, {"atoms": "Si2–O1", "group": "OH", "length_ang": 1.633, "bond_order": 0.75, "charge": -0.92, "hydrogen_bonds_accepted": 0, "angle_from_the_leaving_atom": 99}, {"atoms": "Si2–O3", "group": "OH", "length_ang": 1.631, "bond_order": 0.76, "charge": -0.91, "hydrogen_bonds_accepted": 0, "angle_from_the_leaving_atom": 155}, {"atoms": "Si2–O4", "group": "OH", "length_ang": 1.591, "bond_order": 0.9, "charge": -1.0, "hydrogen_bonds_accepted": 0, "angle_from_the_leaving_atom": 40}, {"atoms": "Si2–O7", "group": "OH₂", "length_ang": 1.705, "bond_order": 0.56, "charge": -0.76, "hydrogen_bonds_accepted": 0, "angle_from_the_leaving_atom": 80}], "other_changing_bonds": [{"atoms": "O4–H15", "length_ang": 1.161, "bond_order": 0.46}, {"atoms": "Si5–H15", "length_ang": 1.92, "bond_order": 0.46}], "other_imaginary_modes_counted_as_real_per_cm": ["10i"]}, {"point": "the products' complex", "molecules": "SiH₄O₄ + SiH₄ + 2 H₂O", "free_energy_at_25_C_kJ_per_mol": {"ωB97M-V": -102.8, "PBE0-D3(BJ)": -85.0, "r²SCAN-D4": -99.8, "LC-ωPBE-D3(BJ)": -89.0, "CCSD(T)": -96.7, "ωB97M-V in C-PCM": -102.0}, "energy_without_thermal_terms_by_ωB97M-V_kJ_per_mol": -148.4, "centre": "Si2", "centre's_charge": 1.95, "centre's_neighbours": [{"atoms": "Si2–Si5", "group": "SiH₄, which leaves", "length_ang": 4.075, "bond_order": 0, "charge": 0.58}, {"atoms": "Si2–O1", "group": "OH", "length_ang": 1.64, "bond_order": 0.74, "charge": -0.92, "hydrogen_bonds_accepted": 0}, {"atoms": "Si2–O3", "group": "OH", "length_ang": 1.628, "bond_order": 0.76, "charge": -0.94, "hydrogen_bonds_accepted": 0}, {"atoms": "Si2–O4", "group": "OH", "length_ang": 1.628, "bond_order": 0.77, "charge": -0.94, "hydrogen_bonds_accepted": 0}, {"atoms": "Si2–O7", "group": "OH", "length_ang": 1.644, "bond_order": 0.73, "charge": -0.92, "hydrogen_bonds_accepted": 0}]}], "barrier": {"at_25_C_kJ_per_mol": {"ωB97M-V": 95.9, "PBE0-D3(BJ)": 94.1, "r²SCAN-D4": 88.0, "LC-ωPBE-D3(BJ)": 111.1, "CCSD(T)": 110.3, "ωB97M-V in C-PCM": 102.8}, "range_over_the_methods_kJ_per_mol": 23.1, "that_range_as_percent_of_ωB97M-V's_barrier": 24, "by_ωB97M-V_it_runs": "from the separate reactants to intermediate 1", "its_parts_by_ωB97M-V_kJ_per_mol": {"energy_in_a_vacuum": 26.1, "the_continuum": 7.2, "zero_point_energy": 12.3, "thermal_enthalpy": -7.3, "minus_T_times_entropy": 57.5}, "the_same_rise_by_the_structures'_B3LYP-D4_kJ_per_mol": 101.6}, "rates": [{"celsius": 25, "barrier_by_ωB97M-V_kJ_per_mol": 95.9, "log10_of_the_rate_per_second_in_pure_water": {"ωB97M-V": -4.0, "PBE0-D3(BJ)": -3.7, "r²SCAN-D4": -2.6, "LC-ωPBE-D3(BJ)": -6.7, "CCSD(T)": -6.5, "ωB97M-V in C-PCM": -5.2}}, {"celsius": 80, "barrier_by_ωB97M-V_kJ_per_mol": 106.6, "log10_of_the_rate_per_second_in_pure_water": {"ωB97M-V": -2.9, "PBE0-D3(BJ)": -2.3, "r²SCAN-D4": -1.3, "LC-ωPBE-D3(BJ)": -4.8, "CCSD(T)": -4.8, "ωB97M-V in C-PCM": -3.9}}, {"celsius": 160, "barrier_by_ωB97M-V_kJ_per_mol": 123.3, "log10_of_the_rate_per_second_in_pure_water": {"ωB97M-V": -1.9, "PBE0-D3(BJ)": -1.0, "r²SCAN-D4": -0.1, "LC-ωPBE-D3(BJ)": -2.9, "CCSD(T)": -3.5, "ωB97M-V in C-PCM": -2.7}}], "net_reaction": {"about": "That bond's reaction with the neutral reagent, between separate molecules in the continuum with no explicit water, each at 1 mol/L but for water, which is pure. Against eight measured equilibria, ωB97M-V's net reactions are 28 kJ/mol (109%) too favourable for the four in which HF replaces a borate's OH, and 6 (47%) off on average for the rest.", "smiles": "O + O[Si](O)(O)[SiH3] >> O[Si](O)(O)O + [SiH4]", "free_energy_at_25_C_kJ_per_mol": {"ωB97M-V": -129.6, "PBE0-D3(BJ)": -109.9, "r²SCAN-D4": -124.5, "LC-ωPBE-D3(BJ)": -115.9, "CCSD(T)": -125.7, "ωB97M-V in C-PCM": -133.7}, "energy_without_thermal_terms_by_ωB97M-V_kJ_per_mol": -115.5}, "other_saddles_or_held_points": {"about": "These are the structures' own B3LYP-D4 energies, with no thermal terms, above the reactants' complex. None is on the paths above.", "list": [{"between": ["intermediate 3", "an intermediate with the bond broken and a new group on the centre"], "is_a_saddle": true, "energy_kJ_per_mol": 109.4, "changing_bonds_ang": ["O–H 1.15", "O–H 1.26"]}, {"between": ["the products' complex", "intermediate 2"], "is_a_saddle": true, "energy_kJ_per_mol": 116.0, "changing_bonds_ang": ["O–H 1.48", "Si–Si 3.12", "O–H 1.06", "O–H 1.04", "O–H 1.44"]}, {"between": ["the products' complex", "intermediate 1"], "is_a_saddle": true, "energy_kJ_per_mol": 119.0, "changing_bonds_ang": ["Si–Si 3.04", "O–H 1.02", "O–H 1.55"]}]}, "starts_in_the_search": 8527, "doubts": ["Some of these results are doubtful; see the notes after them."], "series": ["Si–SiH₃, with OH or SiH₃ on the centre, in which what changes is the number of SiH₃ groups on the centre", "Si–SiH₃, with H or OH on the centre, in which what changes is the number of OH groups on the centre", "Si–SiH₃, with OH or F on the centre, in which what changes is the number of F groups on the centre", "M(OH)₃–M′H₃, in which what changes is the elements M and M′", "Si(OH)₃ bound to a larger piece of Si or SiGe, in which what changes is the group that leaves", "Si(OH)₃ bound to a substituted Si, in which what changes is the group that leaves", "Si(OH)₃ bound to a dopant, in which what changes is the group that leaves", "Si(OH)₃–SiH₃ with each etchant"], "structures_ang": {"the separate cluster": ["O -1.732 -1.015 0.006", "Si -0.203 -0.495 -0.323", "O 0.936 -1.598 0.124", "O -0.298 -0.325 -1.960", "Si 0.374 1.481 0.791", "H -1.951 -1.254 0.920", "H 0.886 -2.505 -0.220", "H 0.492 -0.037 -2.441", "H 0.319 1.281 2.263", "H -0.574 2.564 0.421", "H 1.750 1.904 0.418"], "the reactants' complex": ["O 1.120 -0.658 0.780", "Si 0.322 -0.972 -0.616", "O 0.353 0.470 -1.460", "O -1.232 -1.436 -0.375", "Si 1.429 -2.681 -1.767", "O 0.244 2.873 -0.051", "O -2.521 0.082 1.453", "O -0.160 1.332 2.139", "H 0.745 0.035 1.381", "H -0.188 0.536 -2.263", "H -1.780 -0.896 0.260", "H 2.845 -2.302 -2.014", "H 1.405 -3.945 -0.984", "H 0.770 -2.924 -3.077", "H 1.099 3.327 -0.103", "H 0.340 2.077 -0.623", "H -1.763 0.615 1.793", "H -3.134 0.728 1.070", "H 0.008 2.037 1.460", "H 0.098 1.703 2.996"], "saddle 1": ["O 0.352 2.620 0.850", "Si -0.044 0.977 0.762", "O -0.312 0.971 2.523", "O 1.280 -0.126 0.891", "Si -2.212 0.122 0.347", "O 0.198 1.061 -1.018", "O 1.657 -2.068 -0.717", "O 0.355 -1.033 -2.473", "H 0.329 2.955 1.758", "H -0.671 0.144 2.874", "H 1.477 -0.356 1.812", "H -2.373 -0.633 -0.931", "H -2.695 -0.784 1.432", "H -3.203 1.240 0.288", "H 0.946 1.620 -1.283", "H 0.213 -0.160 -1.945", "H 2.595 -2.130 -0.968", "H 1.569 -1.305 -0.027", "H -0.518 -1.447 -2.564", "H 1.056 -1.670 -1.609"], "intermediate 1": ["O -2.304 1.459 0.456", "Si -0.705 1.003 0.140", "O -1.279 -0.646 -0.236", "O -0.185 2.667 0.498", "Si 0.327 1.026 -1.992", "O 1.401 -1.784 1.550", "O 0.316 -2.691 -0.493", "O 0.181 0.383 1.498", "H -2.378 2.386 0.723", "H -1.995 -0.955 0.343", "H 0.739 2.857 0.286", "H 1.500 1.947 -2.071", "H -0.637 1.513 -3.025", "H 0.805 -0.303 -2.477", "H 1.018 -2.270 0.684", "H 1.142 -2.305 2.330", "H 0.867 -2.593 -1.286", "H -0.332 -1.913 -0.507", "H 0.637 1.077 1.999", "H 0.881 -0.856 1.579"], "saddle 2": ["O -2.270 1.445 0.505", "Si -0.684 1.006 0.126", "O -1.235 -0.639 -0.238", "O -0.146 2.645 0.526", "Si 0.294 1.053 -2.029", "O 1.293 -1.805 1.644", "O 0.360 -2.724 -0.568", "O 0.249 0.367 1.477", "H -2.343 2.368 0.789", "H -1.932 -0.968 0.352", "H 0.762 2.853 0.264", "H 1.401 2.047 -2.160", "H -0.728 1.445 -3.046", "H 0.845 -0.257 -2.484", "H 1.012 -2.283 0.785", "H 0.924 -2.311 2.388", "H 0.953 -2.584 -1.323", "H -0.267 -1.941 -0.570", "H 0.744 1.038 1.974", "H 0.767 -0.754 1.588"], "intermediate 2": ["O 1.164 0.559 -1.382", "Si -0.079 -0.804 -0.580", "O 0.741 -0.448 0.857", "O 0.713 -1.793 -1.678", "Si -1.618 -2.445 0.326", "O 0.664 2.083 1.983", "O 0.803 3.034 -0.556", "O -1.208 0.319 -1.101", "H 2.106 0.348 -1.276", "H 0.535 -1.043 1.593", "H 0.425 -2.717 -1.677", "H -1.924 -3.561 -0.621", "H -2.941 -1.855 0.697", "H -1.105 -3.100 1.570", "H 0.668 1.161 1.634", "H -0.199 2.187 2.412", "H 1.585 3.596 -0.666", "H 0.746 2.846 0.416", "H 1.048 1.516 -1.087", "H -2.124 0.119 -0.864"], "saddle 3": ["O 1.176 0.901 -0.805", "Si 0.109 -0.112 -0.096", "O 0.724 -1.091 1.059", "O -1.040 -0.768 -1.051", "Si 2.006 -2.407 -1.824", "O 0.018 3.097 1.815", "O -3.230 0.705 1.360", "O -0.828 0.998 0.767", "H 1.924 0.466 -1.248", "H 1.293 -1.763 0.619", "H -0.766 -1.549 -1.560", "H 1.133 -3.039 -2.904", "H 2.828 -3.644 -1.487", "H 3.015 -1.744 -2.755", "H 0.438 3.680 1.160", "H 0.709 2.917 2.475", "H -3.799 0.817 0.580", "H -3.419 -0.190 1.687", "H -0.446 1.877 1.203", "H -1.845 0.849 1.006"], "intermediate 3": ["O -0.952 1.667 -0.583", "Si 0.578 1.470 -0.129", "O 1.639 1.199 -1.338", "O 1.149 2.701 0.764", "Si -2.291 -0.891 -1.987", "O 0.620 0.157 0.924", "O -1.278 -1.302 1.434", "O 2.743 -0.854 1.801", "H -1.411 0.894 -1.108", "H 1.393 0.598 -2.059", "H 1.384 3.538 0.337", "H -2.418 -1.994 -0.923", "H -1.622 -1.755 -3.046", "H -3.720 -0.986 -2.499", "H 1.514 -0.251 1.281", "H -0.245 -0.474 1.159", "H -1.737 -1.515 0.590", "H 3.332 -1.136 1.081", "H -1.941 -0.852 1.985", "H 3.262 -0.214 2.317"], "saddle 4": ["O 2.384 -0.178 0.963", "Si 0.931 0.525 1.210", "O 0.898 0.671 2.835", "O 0.590 1.845 0.390", "Si 0.158 1.719 -2.657", "O -0.203 -3.023 1.570", "O -0.238 -0.637 0.772", "O -2.174 -0.270 -0.746", "H 2.679 -0.327 0.052", "H 0.128 1.086 3.251", "H -0.203 -3.077 2.540", "H -0.123 2.962 -3.473", "H 1.160 1.023 -3.553", "H -1.085 0.911 -3.020", "H 0.462 1.816 -0.763", "H 0.604 -3.485 1.290", "H -1.068 -0.453 0.137", "H -0.210 -1.624 1.109", "H -1.855 0.190 -1.549", "H -2.836 0.325 -0.356"], "the products' complex": ["O 1.878 -0.620 -2.321", "Si 0.481 0.053 -1.786", "O 0.817 1.326 -0.829", "O -0.389 -1.102 -1.036", "Si 1.408 -1.461 1.882", "O -0.972 2.066 1.100", "O -0.275 0.653 -3.116", "O -2.340 -0.296 0.617", "H 2.436 -1.075 -1.673", "H 0.174 1.614 -0.137", "H 0.623 -0.214 2.036", "H 0.496 -2.616 1.704", "H 2.223 -1.674 3.105", "H 2.315 -1.349 0.715", "H -0.575 2.109 1.985", "H -1.978 0.590 0.849", "H -0.581 0.029 -3.791", "H -1.408 2.923 0.973", "H -3.184 -0.118 0.175", "H -1.150 -0.837 -0.451"]}, "notes_on_the_results": {"doubts": ["For intermediate 3: a further imaginary mode of 158i cm⁻¹ remained, though it was pushed along that mode and relaxed again."]}, "run_times": ["search by a learned potential (OrbMol-v2) plus a model of solvation, 3 runs (9 to 20 atoms): 36 to 964 s each on 16 vCPUs (AMD EPYC, Intel Xeon).", "convergence of saddles, with the descents to their ends, by B3LYP-D4 in C-PCM water, in PySCF, 9 runs (20 atoms): 126 to 1,295 s each on 8 vCPUs (AMD EPYC, Intel Xeon).", "relaxation of the lowest candidates by B3LYP-D4 in C-PCM water, in PySCF, 8 runs (20 atoms): 70 to 311 s each on 8 vCPUs (AMD EPYC, Intel Xeon).", "vibrations by B3LYP-D4 in C-PCM water, in PySCF, 9 runs (20 atoms): 238 to 479 s each on 16 vCPUs (AMD EPYC, Intel Xeon).", "def2-TZVPD single points in PySCF, in four functionals in SMD water, and in ωB97M-V also in C-PCM and a vacuum, 17 runs (3 to 20 atoms): 18 to 469 s each on 4 vCPUs (AMD EPYC, Intel Xeon).", "relaxation of the lowest candidates by B3LYP-D4 in C-PCM water, in PySCF, 5 runs (3 to 11 atoms): 15 to 99 s each on 4 vCPUs (AMD EPYC).", "vibrations by B3LYP-D4 in C-PCM water, in PySCF, 5 runs (3 to 11 atoms): 7 to 167 s each on 4 vCPUs (AMD EPYC, Intel Xeon).", "search by a learned potential (OrbMol-v2) plus a model of solvation, 3 runs (3 to 9 atoms): 10 to 208 s each on 4 vCPUs (AMD EPYC)."]}